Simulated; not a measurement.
{"formula": "BaSr2S3", "space_group": "P-3m1", "property": "Seebeck coefficient against doping and temperature", "of": {"carriers": "holes"}, "method": {"name": "Boltzmann equation at a constant relaxation time, on r²SCAN's bands with spin–orbit coupling and without rVV10", "program": "The DFT code and BoltzTraP2 26.3.1", "known_error": "In our only tests with gaps over 1 eV in r²SCAN, on three oxides and TiCoSb, whose gaps reach 2.2 eV, it fell short of all 14 measured coefficients, typically by a third. Our checks add no k-points between the lines that a note describes, so a value can occasionally be off by several times what they show, above all where many bands cross near an edge, as in a supercell."}, "notes": ["Each mass is that of one parabolic band with as many holes and the same conductivity or Seebeck coefficient.", "The values without an axis are for grains of all orientations side by side.", "While one sign of carrier conducts, the coefficient depends on how the relaxation time changes with energy, and not on its length. The second set of values has scattering in proportion to the density of states, which in doped crystals missed measurements by more, nearly always falling short, and sometimes had the wrong sign.", "Doping only moves the Fermi level in the static crystal's bands, which is crude at 10²¹ per cm³. Phonon drag and polarons are left out, and whether the crystal can be so doped or so heated isn't calculated.", "The remaining notes are on the crystal's structure and ground state.", "The gap in r²SCAN+rVV10 is typically 20 to 30% too narrow, by our tests."], "caution": "Some of these results are doubtful; see the notes after them.", "values": {"net_doping_per_cm3": [1e+18, 1e+19, 1e+20, 1e+21], "seebeck_coefficient_microvolt_per_K": {"300 K": [552, 356, 180, 74], "600 K": [679, 481, 291, 137], "900 K": [754, 556, 361, 185]}, "seebeck_coefficient_with_scattering_by_density_of_states_microvolt_per_K": {"300 K": [466, 273, 109, 28], "600 K": [582, 385, 197, 57], "900 K": [652, 454, 260, 93]}, "seebeck_coefficient_by_axis_microvolt_per_K": {"a": {"300 K": [554, 358, 181, 77], "600 K": [682, 484, 294, 139], "900 K": [756, 558, 363, 186]}, "c": {"300 K": [548, 353, 179, 68], "600 K": [673, 476, 285, 131], "900 K": [749, 551, 356, 182]}}, "conductivity_over_relaxation_time_1e18_per_ohm_m_s": {"300 K": [0.028, 0.27, 2.6, 22], "600 K": [0.024, 0.24, 2.3, 21], "900 K": [0.02, 0.2, 2.0, 18]}, "conductivity_over_relaxation_time_by_axis_1e18_per_ohm_m_s": {"a": {"300 K": [0.027, 0.27, 2.6, 23], "600 K": [0.024, 0.24, 2.3, 21], "900 K": [0.021, 0.21, 2.0, 19]}, "c": {"300 K": [0.028, 0.28, 2.6, 22], "600 K": [0.024, 0.23, 2.3, 19], "900 K": [0.02, 0.2, 1.9, 17]}}, "fermi_level_below_the_valence_band_top_eV": {"300 K": [-0.09, -0.03, 0.04, 0.18], "600 K": [-0.26, -0.14, -0.01, 0.16], "900 K": [-0.46, -0.28, -0.1, 0.11]}, "conductivity_mass_in_electron_masses": {"300 K": [1.0, 1.0, 1.1, 1.3], "600 K": [1.2, 1.2, 1.2, 1.4], "900 K": [1.4, 1.4, 1.4, 1.6]}, "seebeck_mass_in_electron_masses": {"300 K": [1.6, 1.6, 1.7, 2.6], "600 K": [2.1, 2.1, 2.2, 2.7], "900 K": [2.5, 2.5, 2.5, 2.8]}, "highest_power_factor_over_relaxation_time_1e10_W_per_m_K2_s": {"300 K": 12, "600 K": 38, "900 K": 62}, "doping_at_that_power_factor_per_cm3": {"300 K": 9e+20, "600 K": 1e+21, "900 K": 1e+21}, "seebeck_coefficient_at_that_power_factor_microvolt_per_K": {"300 K": 80, "600 K": 137, "900 K": 185}, "with_a_coefficient_of_at_least_100_microvolt_per_K": {"highest_power_factor_over_relaxation_time_1e10_W_per_m_K2_s": {"300 K": 12}, "doping_at_that_power_factor_per_cm3": {"300 K": 5e+20}, "seebeck_coefficient_at_that_power_factor_microvolt_per_K": {"300 K": 101}}, "gap_of_these_bands_eV": 2.65}, "structure": {"cell": {"a": 4.338, "c": 10.658}, "sites": [["Ba", "1a", 0, 0, 0], ["Sr", "2d", "1/3", "2/3", 0.3396], ["S", "1b", 0, 0, 0.5], ["S", "2d", "1/3", "2/3", 0.8206]], "relaxed_in": "r²SCAN+rVV10", "starting_structure": "a calculated one from the Open Quantum Materials Database"}, "ground_state": {"method": "r²SCAN+rVV10", "program": "dft", "energy_above_hull_meV_per_atom": 12, "magnetic_order": "none"}, "notes_on_the_results": {"notes": ["The bands have a gap of 2.65 eV, against a gap of 2.68 eV without spin–orbit coupling.", "Within 0.3 eV of their top, the valence bands have maxima at Γ (one valley), at Γ (one valley, 0.02 eV lower) and at Γ (one valley, 0.12 eV lower).", "The sums count the calculated bands' states within 1.2 eV of the band edges, with BoltzTraP2's limit on the Fermi function's argument (fd._FD_XMAX) set to 60. For the second set, our script finds the mean squared velocity at each energy in bins of 0.005 meV, on up to eight randomly shifted k-meshes.", "BoltzTraP2 interpolated the bands from 567 k-points that symmetry leaves distinct, and misses further points near the edges by about 1 meV. The crystal's lattice planes lie up to 10.7 Å apart, so each k-point near a band edge was put on a line of 12 across the zone, at right angles to those planes. As a check, the sums were repeated with lines of half as many, and with a Fourier series that is smoother from one line to the next, each time with other random shifts. That changes the given tables of Seebeck coefficients and conductivities by 3% or less, with a coefficient's size taken as at least 86 μV/K and at most 500.", "The highest power factor is sought among the dopings of 10¹⁷ to 10²¹ per cm³ that give the coefficient the carriers' own sign, and leave the Fermi level within 0.5 eV of the gap. At 600 and 900 K it is still rising at one of those limits. At 300 K its coefficient is under 100 μV/K in size, so the carriers' own conduction of heat would leave a poor thermoelectric."]}, "run_times": {"this_property": ["r²SCAN single point, 2 runs (6 atoms): 5 s (81 k-points) and 8 s (243 k-points) on 4 vCPUs (AMD EPYC).", "r²SCAN single point with band energies, 2 runs (6 atoms, 81 k-points): 6 s (bands at 11 k-points) and 11 s (bands at 58 k-points) on 4 vCPUs (AMD EPYC).", "r²SCAN+SOC single point with band energies, 3 runs (6 atoms, 81 k-points): from 9 s (bands at 31 k-points) to 23 s (bands at 125 k-points) on 16 vCPUs (Intel Xeon), summing to 51 s.", "r²SCAN+SOC single point with band energies, 2 runs (6 atoms, 81 k-points, bands at 175 k-points): 82 to 87 s each on 4 vCPUs (Intel Xeon).", "BoltzTraP2, band interpolation and Boltzmann transport, 3 runs (6 atoms, 10 bands): from 12 s (567 irreducible k-points) to 15 s (447 irreducible k-points) on 4 vCPUs (AMD EPYC), summing to 40 s.", "BoltzTraP2, band interpolation and search for valleys (6 atoms, 10 bands, 223 irreducible k-points): 2 s on 4 vCPUs (AMD EPYC).", "Together these used 30 vCPU-minutes."]}}